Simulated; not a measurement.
{"formula": "La4Co3MnO12", "space_group": "P-1", "property": "phonon spectrum", "method": {"name": "harmonic phonons by finite displacements in r²SCAN+U", "program": "The DFT code for the forces and phonopy 4.13 for the interpolation, with our own scripts for the force constants and sums", "known_error": "In our tests of r²SCAN on magnetic insulators, mostly with a U, the highest optical frequency at Γ, without any longitudinal shift, was typically 1% from the measured one and at worst 35% (17 crystals), and the entropy, which lacks the spins' part, up to 22% too low (4)."}, "notes": ["The force constants are from frozen waves at 8 distinct wavevectors, on a superlattice that is at least 10 Å across.", "The LO–TO splitting is from Born charges and ε∞ found by perturbation theory with PBEsol+U, on the crystal as relaxed in PBEsol+U, with a U of 3.32 eV on Co and 3.9 eV on Mn, so the longitudinal modes and the highest frequency are less sure than the rest.", "The sums over the modes are given whether or not the crystal survives to each temperature, and leave out anharmonicity, thermal expansion and the spins' part.", "An instability between the calculated wavevectors could be missed, as could a weak one to a uniform strain.", "The Debye temperature is that of a Debye spectrum with the same mean frequency, and can lie far from the usual one, which rests on the sound waves.", "The dispersion's lines are in the reciprocal axes of the conventional cell, and run from Γ up to the wave that doubles the primitive cell. A point with * is interpolated, which is least sure for the lowest branches, and can make a real mode imaginary. At ζ = 0 the longitudinal modes have their shift for that direction.", "Wavevectors q are in the reciprocal axes of the conventional cell.", "The remaining notes are on the crystal's structure and ground state.", "In our tests on oxides, the gap in r²SCAN with a U missed measured ones by 0.5 eV on average, and was about as often too wide as too narrow.", "r²SCAN+U can choose the wrong magnetic order, or give one to a crystal that really has none."], "values": {"has_imaginary_modes": false, "highest_frequency_cm-1": 643, "optical_frequencies_at_gamma_cm-1": [67, 80, 95, 112, 124, 128, 130, 136, 138, 149, 155, 160, 166, 167, 172, 174, 176, 218, 231, 245, 256, 262, 270, 278, 278, 286, 288, 291, 300, 320, 324, 329, 354, 361, 375, 383, 388, 394, 397, 405, 407, 417, 420, 430, 432, 448, 481, 482, 495, 545, 546, 550, 556, 559, 565, 571, 627], "frequencies_at_zone_boundary_cm-1": {"q = (0, 0, 1/2)": [50, 59, 66, 67, 109, 112, 115, 116, 120, 128, 134, 134, 144, 149, 168, 171, 172, 173, 180, 182, 209, 214, 256, 257, 267, 268, 277, 280, 286, 291, 298, 304, 315, 318, 337, 342, 366, 372, 386, 391, 395, 400, 412, 424, 431, 436, 451, 452, 458, 469, 492, 502, 521, 548, 551, 562, 568, 582, 592, 634], "q = (1/2, 1/2, 0)": [71, 77, 78, 82, 94, 95, 119, 121, 122, 123, 130, 134, 171, 174, 178, 179, 195, 201, 221, 222, 235, 251, 252, 256, 260, 261, 269, 270, 275, 281, 313, 315, 330, 332, 333, 339, 347, 358, 365, 369, 396, 405, 412, 416, 427, 428, 451, 483, 485, 486, 490, 519, 540, 552, 554, 556, 566, 569, 571, 618], "q = (0, 1/2, 0)": [75, 78, 85, 87, 105, 106, 114, 117, 125, 128, 130, 133, 171, 171, 190, 191, 198, 200, 201, 206, 214, 218, 247, 252, 261, 262, 275, 276, 280, 284, 306, 306, 324, 332, 334, 341, 366, 380, 387, 397, 398, 402, 412, 415, 423, 450, 458, 468, 475, 484, 490, 492, 506, 508, 552, 554, 556, 586, 620, 631], "q = (1/2, 1/2, 1/2)": [78, 78, 80, 86, 96, 101, 107, 113, 125, 128, 132, 134, 180, 184, 193, 194, 210, 211, 216, 216, 219, 224, 232, 240, 258, 261, 264, 264, 279, 283, 315, 320, 329, 333, 336, 350, 350, 351, 378, 384, 394, 399, 407, 409, 423, 437, 479, 481, 481, 492, 502, 504, 526, 543, 547, 552, 564, 568, 590, 627], "q = (1/2, 0, 0)": [78, 81, 82, 83, 98, 99, 109, 114, 127, 129, 129, 131, 166, 171, 175, 176, 183, 186, 193, 195, 221, 222, 230, 233, 258, 261, 266, 270, 281, 288, 289, 290, 308, 312, 358, 358, 365, 372, 386, 390, 392, 396, 404, 408, 418, 472, 473, 477, 479, 489, 498, 499, 517, 525, 539, 553, 555, 585, 623, 639], "q = (1/2, 0, 1/2)": [85, 85, 89, 93, 99, 99, 112, 113, 119, 120, 123, 124, 167, 169, 172, 178, 186, 193, 199, 201, 222, 226, 235, 238, 243, 248, 262, 265, 271, 272, 297, 302, 317, 333, 346, 349, 362, 364, 385, 386, 396, 401, 405, 407, 470, 470, 478, 478, 479, 485, 495, 496, 505, 508, 529, 540, 548, 596, 625, 643], "q = (0, 1/2, 1/2)": [86, 86, 92, 94, 98, 100, 101, 103, 123, 127, 128, 129, 179, 182, 183, 188, 199, 200, 201, 204, 234, 236, 248, 251, 252, 256, 262, 267, 293, 294, 296, 296, 323, 328, 344, 349, 364, 369, 384, 394, 396, 408, 410, 424, 457, 463, 466, 471, 479, 479, 486, 488, 491, 500, 517, 544, 553, 599, 624, 637]}, "dispersion_cm-1": {"(ζ, 0, 0)": {"ζ = 0": [0, 0, 0, 67, 80, 95, 112, 125, 128, 131, 136, 138, 149, 155, 160, 167, 172, 174, 176, 194, 218, 231, 245, 256, 262, 270, 278, 280, 286, 291, 300, 304, 320, 324, 331, 354, 361, 375, 383, 388, 394, 398, 407, 417, 420, 426, 430, 448, 461, 481, 482, 495, 545, 546, 550, 556, 559, 566, 606, 627], "ζ = 1/4*": [47, 49, 79, 85, 87, 90, 119, 123, 127, 131, 134, 136, 151, 159, 161, 168, 171, 181, 189, 204, 213, 217, 237, 246, 262, 268, 271, 280, 283, 286, 295, 302, 310, 319, 342, 357, 366, 373, 378, 392, 396, 401, 410, 413, 417, 428, 454, 463, 480, 486, 490, 498, 526, 535, 544, 554, 557, 584, 612, 633], "ζ = 1/2": [78, 81, 82, 83, 98, 99, 109, 114, 127, 129, 129, 131, 166, 171, 175, 176, 183, 186, 193, 195, 221, 222, 230, 233, 258, 261, 266, 270, 281, 288, 289, 290, 308, 312, 358, 358, 365, 372, 386, 390, 392, 396, 404, 408, 418, 472, 473, 477, 479, 489, 498, 499, 517, 525, 539, 553, 555, 585, 623, 639]}, "(0, ζ, 0)": {"ζ = 0": [0, 0, 0, 67, 80, 95, 112, 125, 128, 133, 136, 138, 149, 159, 166, 167, 172, 174, 176, 188, 219, 231, 245, 256, 262, 277, 278, 281, 288, 291, 300, 309, 320, 324, 329, 354, 361, 375, 383, 394, 395, 404, 405, 407, 420, 422, 430, 435, 448, 481, 484, 495, 545, 546, 552, 559, 565, 571, 597, 627], "ζ = 1/4*": [46, 49, 66, 82, 98, 102, 113, 125, 127, 131, 134, 139, 158, 165, 170, 176, 180, 185, 193, 203, 212, 223, 240, 257, 266, 270, 272, 280, 282, 291, 303, 310, 318, 330, 341, 344, 355, 381, 389, 394, 400, 402, 414, 418, 425, 428, 433, 438, 471, 481, 484, 492, 521, 538, 555, 557, 561, 580, 603, 632], "ζ = 1/2": [75, 78, 85, 87, 105, 106, 114, 117, 125, 128, 130, 133, 171, 171, 190, 191, 198, 200, 201, 206, 214, 218, 247, 252, 261, 262, 275, 276, 280, 284, 306, 306, 324, 332, 334, 341, 366, 380, 387, 397, 398, 402, 412, 415, 423, 450, 458, 468, 475, 484, 490, 492, 506, 508, 552, 554, 556, 586, 620, 631]}, "(0, 0, ζ)": {"ζ = 0": [0, 0, 0, 67, 80, 95, 112, 124, 128, 131, 136, 138, 149, 156, 166, 167, 172, 174, 176, 188, 218, 231, 245, 256, 262, 271, 278, 284, 286, 291, 300, 307, 322, 324, 329, 354, 361, 376, 383, 388, 394, 405, 407, 414, 420, 430, 430, 432, 448, 481, 483, 495, 545, 546, 550, 556, 565, 571, 598, 627], "ζ = 1/4*": [33, 36, 58, 72, 84, 95, 114, 124, 129, 131, 134, 135, 152, 154, 159, 167, 168, 174, 177, 196, 212, 225, 250, 252, 262, 269, 275, 280, 288, 298, 303, 305, 309, 326, 336, 344, 366, 374, 383, 386, 398, 402, 410, 422, 427, 431, 432, 442, 468, 475, 479, 493, 535, 547, 553, 560, 569, 573, 596, 630], "ζ = 1/2": [50, 59, 66, 67, 109, 112, 115, 116, 120, 128, 134, 134, 144, 149, 168, 171, 172, 173, 180, 182, 209, 214, 256, 257, 267, 268, 277, 280, 286, 291, 298, 304, 315, 318, 337, 342, 366, 372, 386, 391, 395, 400, 412, 424, 431, 436, 451, 452, 458, 469, 492, 502, 521, 548, 551, 562, 568, 582, 592, 634]}}, "density_of_states": {"bin_width_cm-1": 40, "percent_of_modes": [0, 3, 10, 8, 10, 7, 9, 8, 6, 8, 7, 6, 7, 6, 3, 3, 0]}, "mean_frequency_cm-1": 310, "mean_frequency_by_element_cm-1": {"La": 127, "Co": 271, "Mn": 344, "O": 379}, "debye_temperature_of_the_mean_frequency_K": 595, "widest_gap_cm-1": 0, "zero_point_energy_meV_per_atom": 57.7, "vibrational_free_energy_meV_per_atom": {"50 K": 58, "100 K": 56, "200 K": 46, "298 K": 28, "600 K": -66, "1000 K": -247}, "vibrational_entropy_J_per_K_mol_atoms": {"50 K": 1.4, "100 K": 5.3, "200 K": 14.1, "298 K": 21.5, "600 K": 37.0, "1000 K": 49.3}, "isochoric_heat_capacity_J_per_K_mol_atoms": {"50 K": 3.2, "100 K": 8.7, "200 K": 16.6, "298 K": 20.3, "600 K": 23.6, "1000 K": 24.4}, "isochoric_specific_heat_at_298_K_J_per_g_K": 0.414, "mean_on_site_force_constant_N_per_m": {"La": 163, "Co": 295, "Mn": 445, "O": 153}, "rms_displacement_along_one_axis_at_298_K_Å": {"La": 0.072, "Co": 0.059, "Mn": 0.055, "O": 0.086}, "rms_displacement_along_one_axis_at_0_K_Å": {"La": 0.034, "Co": 0.036, "Mn": 0.034, "O": 0.058}, "rms_displacement_by_axis_at_298_K_Å": {"La": {"a": 0.071, "b": 0.075, "c": 0.072}, "Co": {"a": 0.058, "b": 0.059, "c": 0.06}, "Mn": {"a": 0.054, "b": 0.055, "c": 0.056}, "O": {"a": 0.083, "b": 0.089, "c": 0.085}}}, "structure": {"cell": {"a": 5.512, "b": 5.493, "c": 7.739, "alpha": 89.95, "beta": 89.69, "gamma": 89.82}, "sites": [["La", "2i", 0.0053, 0.5258, 0.7526], ["La", "2i", 0.4949, 0.0248, 0.7513], ["Co", "1a", 0, 0, 0], ["Co", "1b", 0, 0, 0.5], ["Co", "1e", 0.5, 0.5, 0], ["Mn", "1h", 0.5, 0.5, 0.5], ["O", "2i", 0.0665, 0.006, 0.243], ["O", "2i", 0.2211, 0.2664, 0.9644], ["O", "2i", 0.2322, 0.2861, 0.5357], ["O", "2i", 0.2644, 0.7778, 0.9646], ["O", "2i", 0.2884, 0.7705, 0.5374], ["O", "2i", 0.4322, 0.5093, 0.2581]], "relaxed_in": "r²SCAN+U (U = 2.3 eV on Co and 1.7 eV on Mn)", "starting_structure": "a guess, made by putting other elements into another crystal's structure, and relaxing or resizing it with learned potentials"}, "ground_state": {"method": "r²SCAN+U", "program": "dft", "energy_above_hull_meV_per_atom": 3, "magnetic_order": "ferromagnetic"}, "notes_on_the_results": {"notes": ["The optical frequencies at Γ are without the shift of the longitudinal modes, which takes none above the highest.", "The zone's boundary is listed only where a wave doubles the cell. The softest mode there has 72% of its kinetic energy on La and 20% on O, and moves the atoms mostly along b. O moves furthest.", "The spectrum has no gap wider than 6 cm⁻¹.", "The forces are those of its calculated ferromagnetic order at 0 K."]}, "run_times": {"this_property": ["r²SCAN+U single point, 289 runs (spin-polarised): from 38 s (20 atoms, 256 k-points) to 16 min (40 atoms, 128 k-points) on 16 vCPUs, summing to 21 h.", "PBEsol+U single point, 4 runs (20 atoms, spin-polarised): from 15 s (24 k-points, light settings) to 42 s (36 k-points) on 4 vCPUs (Intel Xeon), summing to 1.9 min.", "PBEsol+U single point, 2 runs (20 atoms, spin-polarised): 41 s (192 k-points) and 65 s (180 k-points) on 16 vCPUs (Intel Xeon).", "PBEsol+U search for the lowest filling of the orbitals, 2 runs (20 atoms, 12 k-points, spin-polarised, light settings): 22 s to 4.7 min each on 4 vCPUs (Intel Xeon).", "PBEsol+U relaxation (20 atoms, 90 k-points, spin-polarised, 7 steps): 29 s on 16 vCPUs (AMD EPYC).", "PBEsol+U single point with band energies, 2 runs (20 atoms, 180 k-points, spin-polarised): 55 s (bands at 276 k-points) and 64 s (bands at 53 k-points) on 16 vCPUs.", "PBEsol+U DFPT permittivity and Born charges with their ground state (20 atoms, 180 k-points, 680-point k-mesh for the density and further k-points of its own for the field's response, spin-polarised): 39 min on 32 vCPUs (AMD EPYC).", "phonopy, phonon spectrum and thermal properties from given force constants (20 atoms): 13 s on 4 vCPUs (AMD EPYC).", "phonopy, phonon density of states from given force constants (20 atoms): 6 s on 4 vCPUs (AMD EPYC).", "phonopy, phonon dispersion from given force constants (20 atoms): 2 s on 4 vCPUs (AMD EPYC).", "Together these used 357 vCPU-hours."]}}